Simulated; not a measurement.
{"formula": "LaScCo4B4", "space_group": "P4/mmm", "property": "optical response and colour of a metal", "method": {"name": "r²SCAN", "program": "dft", "known_error": "In our tests on 21 metals, its reflectance near 633 nm missed the measured one by 4 percentage points in the median, but by 19 to 28 in copper, TiN and AuAl₂, and in an earlier test by 38 in VN."}, "notes": ["The spectrum is that of independent particles, without local fields or spin–orbit coupling. The free electrons' damping isn't calculated, but taken as 0.1 eV. The transitions between bands are smeared by 0.1 eV, and their lifetimes, which would smooth peaks and dips, are left out.", "A reflectance is a flat surface's at normal incidence, and the colour is that of its mirror reflection in daylight. They and ε are means over polarisations. The film is free-standing and has that mean ε, and the sunlight is AM1.5G. The sphere is far smaller than the wavelength, and a value for a range is a mean over photon energy.", "r²SCAN misplaces the f levels of La, so the transitions from or to them are unreliable.", "The lowest plasmon is taken as the first energy at which ε₁ rises through zero with an ε₂ under 2, or under 5 if that zero is sharp. The strongest peak of energy loss can lie far higher. Over 8 eV ε₁ often grazes zero, so the plasmon can be many eV wide, and another zero could have counted. Its energy hasn't been tested against measurement.", "The remaining notes are on the crystal's structure and ground state.", "r²SCAN puts the magnetic metals Cr, Fe and Co too low in energy beside many of their compounds, so one that has been made can seem unstable, most of all where that element is among its competing phases."], "values": {"unscreened_plasma_energy_of_free_electrons_eV": 2.94, "least_unscreened_plasma_energy_over_polarisations_eV": 2.84, "polarisation_of_plasmon_and_onset": "none, as they are those of the mean ε", "lowest_plasmon_eV": 14.44, "interband_onset_eV": null, "reflectance_percent": {"450 nm": 45, "550 nm": 52, "633 nm": 55, "650 nm": 56}, "permittivity_at_633_nm": {"ε1": 0.32, "ε2": 20}, "interband_ε2": {"0.5 eV": 40, "0.75 eV": 59, "1 eV": 45, "1.25 eV": 28, "1.5 eV": 22, "2 eV": 20, "3 eV": 13, "5 eV": 8.1}, "colour_CIELAB": {"L*": 77, "a*": 3, "b*": 7, "C*": 8}, "sunlight_absorbed_by_an_opaque_piece_percent": 44, "daylight_through_a_10_nm_film_percent": 27, "width_of_hyperbolic_range_eV": 0.0, "absorption_of_a_small_sphere_in_water_um2_per_um3": {"400 to 700 nm": 17, "700 to 1350 nm": 4.9}, "mean_interband_ε2_from_800_to_2500_nm": 40}, "structure": {"cell": {"a": 3.518, "c": 9.378}, "sites": [["La", "1a", 0, 0, 0], ["Sc", "1d", 0.5, 0.5, 0.5], ["Co", "4i", 0, 0.5, 0.2799], ["B", "2g", 0, 0, 0.3916], ["B", "2h", 0.5, 0.5, 0.188]], "relaxed_in": "r²SCAN", "starting_structure": "a calculated one, made by putting other elements into a structure from the Materials Project or the Crystallography Open Database and relaxing it with the learned potential PET-OMat"}, "ground_state": {"method": "r²SCAN", "program": "dft", "energy_above_hull_meV_per_atom": 4, "magnetic_order": "none"}, "notes_on_the_results": {"notes": ["The free electrons' plasma energy is 2.94 eV (2.8 across c and 3.1 along c). The mean ε₁ first rises through zero at 0.36 eV, but with an ε₂ of 45 that is too damped to count as a plasmon. The lowest zero that is sharp, or has little loss, is the plasmon at 14.44 eV.", "Up to 8 eV, the mean ε₂ of the transitions between bands has local peaks of 59 at 0.8 eV and 7.2 at 6.6 eV. It is already over 1 at 0.3 eV, the lowest energy that is looked at, so no onset is given. A clear window, in which it stays under 1 just above the plasmon, is looked for only where the plasmon lies under 5 eV.", "At 633 nm, by axis, ε is 3.0 + 25i across c and −5.0 + 11i along c.", "The absorption of a small sphere of it in water has no strong, clear peak between 0.5 and 5 eV, but rises to 60 μm² per μm³ by 5 eV. The sphere's plasmon needs ε₁ near −3.5 and a small ε₂.", "From 2.72 eV to 4.98 eV, ε₁ is negative for one polarisation and positive for another, and that is the widest of several such stretches. But to count as hyperbolic it has to be larger in size than ε₂ in both, and no such range is 0.05 eV wide. Within that stretch it comes nearest at 4.84 eV, where ε is −1.1 + 7.5i across c and 2.5 + 11i along c."]}, "run_times": {"this_property": ["r²SCAN single point with independent-particle optics (10 atoms, 486 k-points, 76 empty bands, k·p interpolation between the k-points): 18 min on 4 vCPUs (AMD EPYC)."]}}